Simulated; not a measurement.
{"formula": "CsNaSi2O5", "space_group": "Pna2_1", "property": "spontaneous polarisation and its reversal", "method": {"name": "r²SCAN, by the Berry phase along a path from a relaxed non-polar structure, at 0 K", "program": "The DFT code, with our own scripts for that structure, the path, the branch and the barrier", "known_error": "In our tests on 22 ferroelectric phases, the polarisation at 0 K was typically 28% from the one measured at finite temperature and usually too high, by half or more in all five with barriers under 5 meV per atom. At worst it was 6.6 times the measured one in SrBi₂Ta₂O₉ and 3.5 times in Sn₂P₂S₆, or 1.9 and 2.3 times other published values, which we took up only after seeing those misses. No measurement tests the barrier or the field."}, "notes": ["The reference was relaxed with its symmetry held, and is given with its own axes, origin and order of sites.", "References were sought only in the crystal's primitive cell. An antipolar order that needs a larger cell wasn't tried, and could lie far lower, even below the crystal.", "The remaining notes are on the crystal's structure and ground state.", "The gap in r²SCAN is typically 20 to 30% too narrow, by our tests."], "caution": "Some of these results are doubtful; see the notes after them.", "structure": {"cell": {"a": 17.175, "b": 4.923, "c": 13.379}, "sites": [["Cs", "4a", 0.0172, 0.2439, 0], ["Cs", "4a", 0.2336, 0.7337, 0.3617], ["Na", "4a", 0.0959, 0.2453, 0.2688], ["Na", "4a", 0.1543, 0.739, 0.092], ["Si", "4a", 0.0255, 0.2753, 0.7198], ["Si", "4a", 0.1045, 0.7686, 0.8161], ["Si", "4a", 0.1452, 0.2224, 0.5445], ["Si", "4a", 0.2243, 0.7166, 0.641], ["O", "4a", 0.034, 0.5852, 0.7659], ["O", "4a", 0.063, 0.8078, 0.2154], ["O", "4a", 0.0655, 0.2833, 0.6085], ["O", "4a", 0.0805, 0.0854, 0.7916], ["O", "4a", 0.1171, 0.723, 0.931], ["O", "4a", 0.1325, 0.2673, 0.4296], ["O", "4a", 0.1691, 0.9057, 0.5692], ["O", "4a", 0.1874, 0.3013, 0.1452], ["O", "4a", 0.1844, 0.7084, 0.7523], ["O", "4a", 0.2159, 0.4067, 0.5944]], "relaxed_in": "r²SCAN", "starting_structure": "a measured one from the Crystallography Open Database"}, "values": {"spontaneous_polarisation_μC_per_cm2": 0, "switching_barrier_upper_bound_meV_per_atom": 24.2, "polar_well_depth_upper_bound_meV_per_atom": 0.4, "ideal_switching_field_upper_bound_MV_per_cm": null, "reference_band_gap_eV": 5.33, "reference_energy_above_the_crystal_meV_per_atom": 0.4, "reference_structure": {"space_group": "P2_1/c", "cell": {"a": 13.37, "b": 4.918, "c": 17.157, "beta": 90.08}, "sites": [["Cs", "4e", 0.1788, 0.2299, 0.3592], ["Cs", "4e", 0.3188, 0.2277, 0.1088], ["Na", "4e", 0.0898, 0.7432, 0.2212], ["Na", "4e", 0.4128, 0.7323, 0.4698], ["Si", "4e", 0.0399, 0.2206, 0.0993], ["Si", "4e", 0.1364, 0.7277, 0.0203], ["Si", "4e", 0.3654, 0.7052, 0.2692], ["Si", "4e", 0.4591, 0.2056, 0.3503], ["O", "4e", 0.0346, 0.1933, 0.6876], ["O", "4e", 0.0711, 0.7073, 0.4412], ["O", "4e", 0.0882, 0.5877, 0.5916], ["O", "4e", 0.111, 0.0887, 0.5441], ["O", "4e", 0.2512, 0.7306, 0.5062], ["O", "4e", 0.2516, 0.7297, 0.7569], ["O", "4e", 0.3822, 0.1116, 0.7973], ["O", "4e", 0.4231, 0.6124, 0.8367], ["O", "4e", 0.4292, 0.7408, 0.1879], ["O", "4e", 0.4589, 0.2275, 0.9401]]}}, "ground_state": {"method": "r²SCAN", "program": "dft", "energy_above_hull_meV_per_atom": 0, "magnetic_order": "none"}, "notes_on_the_results": {"notes": ["The polarisation is under 0.3 μC/cm², which the calculation doesn't resolve, and is given as 0. The polarisation is the change from the reference, a non-polar structure halfway to the reversed crystal, on the one branch that the Berry phase follows over 8 points of a path from there to the crystal, which are interpolated and not relaxed. It is the charge that this route carries, and one that moves other atoms, or turns whole molecules, can give another size or the opposite sign.", "The path has a hump, 40% of the way from the crystal to the reference. It may be far smaller or absent on a better path, and another route could be easier. Without the hump, the barrier would be the reference's own height.", "No switching field is given, since the polarisation is under 1 μC/cm².", "The path has a gap at every point that was calculated.", "The search went on to far references, which take a large shear, or a shift of over 1.2 Å for some atom or 0.56 Å as a root mean square, but any that DFT was given couldn't be relaxed, or changed too far as it relaxed."]}, "run_times": {"this_property": ["r²SCAN relaxation, 5 runs (72 atoms): from 18 s (12 k-points, 2 steps) to 1.9 min (10 k-points, 19 steps) on 16 vCPUs, summing to 5.5 min.", "r²SCAN single point, 3 runs (72 atoms): from 27 s (32 k-points) to 56 s (36 k-points) on 16 vCPUs (Intel Xeon), summing to 2.1 min.", "r²SCAN single point with band energies, 3 runs (72 atoms, 12 k-points): from 33 s (bands at 32 k-points) to 92 s (bands at 44 k-points) on 16 vCPUs, summing to 3.0 min.", "r²SCAN single point with Berry-phase polarisation, 8 runs (72 atoms, 20 k-points): 22 to 79 s each on 16 vCPUs, summing to 5.8 min.", "The learned potential PET-OMat, screening of polarisation-switching paths (72 atoms, 2 paths): 76 s on 4 vCPUs (AMD EPYC).", "Together these used 4.5 vCPU-hours."]}}